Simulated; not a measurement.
{"material": "PdSn₃ on AlN(000-1)", "family": "contacts to nitride semiconductors", "design": {"semiconductor": "AlN", "face": "(000-1)", "contact": "PdSn3"}, "name": "PdSn₃ on AlN(000-1)", "semiconductor": "AlN", "semiconductor_face": "(000-1)", "contact": "PdSn3", "contact_structure": "relaxed from COD 1536193", "contact_space_group": "Cmce", "spin": "none, so any magnetic order is left out", "terminating_element": null, "segregated_element": null, "method": "Periodic cells of alternating semiconductor and contact, each with two interfaces and its own orientation of the contact, which takes the strain. The learned potential PET-MAD chose each cell's endings and arrangement. Our DFT code then relaxed all but the semiconductor's middle in r²SCAN (PAW, 480 eV). A barrier joins r²SCAN's Fermi level to the bulk's HSE06 band edges through the electrostatic potential in that middle, with spin–orbit coupling in the valence edge. It is the named face's, and the interface energy is the mean of that face's and the opposite one's. The interface energy is against the bulk semiconductor and the strained contact, whose strain energy is the learned potential's, at the chemical potentials given, which are in the middle of any range that is left free, and against the pure element for any added atoms. That with no reservoir has each cell at the potentials that favour it least, of those that the two crystals allow. A relaxation has settled once its forces are under 0.12 eV/Å and the next step promises under 0.03 eV, or once they are under 0.35 eV/Å and two steps have gained under 0.03 eV.", "check_against_measurements": {"summary": "This method failed its comparison with measurements on such contacts. Against published electron barriers of 13 contacts on GaN and AlN, it was 1.16 eV off (root mean square), though studies of n-type and p-type layers differ by more than that among themselves. Within one study, the difference between two contacts was 1.00 eV off, which is worse than the 0.42 eV of predicting none. AlGaN₂, BN, most compounds and interface energies are unchecked. That comparison came before the search was made to favour stoichiometric faces, and a rerun of most of its cases was still worse than predicting none. The calculated gaps of GaN and AlN are 3.15 and 5.61 eV, against a measured 3.43 (Liu et al., MRS Proceedings) and 6.02 (Physical Review B 82, 075208, 2010). So these values are this method's, and aren't known to be a real contact's.", "properties": {}}, "notes": ["with one cell, the barrier is that of the arrangement found, and another search could give a different one", "on this polar face the barrier is rough, as the potential's slope in the semiconductor's middle is followed in a straight line to the face", "every interface is clean and at 0 K; the search lets the outer 3 to 4 Å of each crystal mix, which for a reactive metal can take up most or all of the contact, as that may be only 11 Å thick", "the search is short and can miss the lowest arrangement, and the barriers have no image lowering or band bending", "the k-mesh is shifted to leave out the zone's centre, so states at a band's very edge aren't sampled; a negative barrier means that the Fermi level lies in the band, and its size is rough", "VASP supplied the band edges' small steps from the k-mesh to the true extrema, and the spin–orbit shift", "in choosing the cells, any more or less N than a stoichiometric face has was priced at whichever end of the semiconductor's range of chemical potentials favours it least", "the search could add or remove outer atoms, so the element that meets the contact needn't be the one that usually ends this face"], "electron_barrier_eV": 2.82, "hole_barrier_eV": 2.79, "hse06_band_gap_eV": 5.61, "interface_energy_J_per_m2": 1.79, "interface_energy_with_no_reservoir_J_per_m2": 1.91, "values_are": "means over the cells", "cells_without_a_result": 0, "barrier_standard_error_eV": 0.27, "barrier_standard_error_is": "from the 0.27 eV by which such a contact's cells usually scatter", "chemical_potentials_against_the_elements_eV": {"Al": -1.63, "N": -1.63, "Pd": -0.6, "Sn": -0.2}, "cells": [{"contact_face": "(201)", "contact_strains_percent": [-0.9, -4.2], "area_angstrom2": 66.8, "formula": "Al72N72Pd14Sn37", "electron_barrier_eV": 2.82, "hole_barrier_eV": 2.79, "interface_energy_J_per_m2": 1.79, "rough_electron_barrier_at_the_opposite_face_eV": 2.36, "k_mesh": [4, 4, 1], "largest_force_eV_per_angstrom": 0.055, "relaxation_settled": true, "thickest_mixed_layer_angstrom": 0.0, "contact_atoms": 51, "contact_atoms_over_3.6_angstrom_from_the_semiconductors": 35, "structure_from_the_learned_potential": {"lattice_angstrom": [[-3.106, 5.38, 0.0], [-7.765, -8.069, 0.0], [-3.638, -3.712, 40.134]], "species": ["Sn", "Sn", "Pd", "Pd", "Sn", "Sn", "Sn", "Sn", "Sn", "Sn", "Pd", "Pd", "Pd", "Al", "Al", "Al", "Al", "Al", "Al", "Al", "Al", "N", "N", "N", "N", "N", "N", "N", "N", "Al", "Al", "Al", "Al", "Al", "Al", "Al", "Al", "N", "N", "N", "N", "N", "N", "N", "N", "Al", "Al", "Al", "Al", "Al", "Al", "Al", "Al", "N", "N", "N", "N", "N", "N", "N", "N", "Al", "Al", "Al", "Al", "Al", "Al", "Al", "Al", "N", "N", "N", "N", "N", "N", "N", "N", "Al", "Al", "Al", "Al", "Al", "Al", "Al", "Al", "N", "N", "N", "N", "N", "N", "N", "N", "Al", "Al", "Al", "Al", "Al", "Al", "Al", "Al", "N", "N", "N", "N", "N", "N", "N", "N", "Al", "Al", "Al", "Al", "Al", "Al", "Al", "Al", "N", "N", "N", "N", "N", "N", "N", "N", "Al", "Al", "Al", "Al", "Al", "Al", "Al", "Al", "N", "N", "N", "N", "N", "N", "N", "N", "Al", "Al", "Al", "Al", "Al", "Al", "Al", "Al", "N", "N", "N", "N", "N", "N", "N", "N", "Sn", "Sn", "Sn", "Pd", "Sn", "Sn", "Sn", "Sn", "Pd", "Pd", "Sn", "Sn", "Sn", "Sn", "Sn", "Sn", "Pd", "Pd", "Sn", "Sn", "Sn", "Sn", "Sn", "Sn", "Pd", "Pd", "Sn", "Sn", "Sn", "Sn", "Sn", "Sn", "Pd", "Pd", "Sn", "Sn", "Sn", "Sn"], "cartesian_positions_angstrom": [[-5.217, -4.483, -15.369], [-4.939, 3.06, -15.31], [-5.523, 0.332, -15.301], [-0.155, -0.205, -14.634], [-2.81, 0.679, -14.483], [-8.295, -2.769, -13.468], [-6.951, -5.903, -13.277], [-4.962, -1.098, -12.958], [-6.414, 1.467, -12.869], [-2.722, 3.303, -12.79], [-2.191, -1.47, -12.63], [-5.963, -3.556, -12.459], [-1.382, 1.102, -12.251], [-6.206, -5.323, -10.324], [-7.711, -2.721, -10.302], [-3.07, -0.044, -10.313], [-4.689, 2.746, -10.274], [-0.031, 0.016, -10.234], [-4.719, -2.726, -10.239], [-6.167, 0.017, -10.189], [-1.566, 2.655, -10.147], [-9.293, -1.787, -9.794], [-4.602, 0.93, -9.728], [-7.777, -4.493, -9.674], [-3.165, -1.818, -9.658], [-6.223, -1.773, -9.648], [-4.639, -4.508, -9.644], [-3.113, 3.604, -9.645], [-1.571, 0.868, -9.576], [-9.308, -1.789, -7.789], [-4.638, 0.907, -7.76], [-7.762, -4.483, -7.739], [-3.124, -1.799, -7.733], [-4.655, -4.49, -7.726], [-6.214, -1.789, -7.724], [-3.111, 3.593, -7.72], [-1.558, 0.886, -7.674], [-6.212, -5.39, -7.194], [-7.771, -2.687, -7.194], [-6.192, 0.009, -7.189], [-4.664, 2.692, -7.182], [-10.85, -2.682, -7.181], [-4.67, -2.698, -7.171], [-9.319, -5.376, -7.174], [-3.116, -0.009, -7.162], [-7.768, -2.688, -5.268], [-6.205, 0.003, -5.264], [-4.661, 2.688, -5.261], [-6.211, -5.385, -5.268], [-4.661, -2.692, -5.257], [-3.112, -0.004, -5.251], [-9.316, -5.376, -5.256], [0.012, 0.003, -5.259], [-9.314, -1.793, -4.687], [-4.659, -4.488, -4.696], [-3.108, -1.797, -4.688], [-7.762, -4.482, -4.695], [-6.214, -1.792, -4.696], [-4.659, 0.898, -4.686], [-3.106, 3.587, -4.694], [-1.551, 0.895, -4.697], [-9.318, -1.793, -2.781], [-4.659, -4.483, -2.781], [-3.106, -1.793, -2.781], [-7.765, -4.483, -2.781], [-6.212, -1.793, -2.781], [-4.659, 0.897, -2.781], [-3.106, 3.586, -2.781], [-1.553, 0.897, -2.781], [-7.765, -2.69, -2.193], [-6.212, 0.0, -2.193], [-4.659, 2.69, -2.193], [-6.212, -5.38, -2.193], [-4.659, -2.69, -2.193], [-3.106, 0.0, -2.193], [-9.318, -5.38, -2.193], [0.0, 0.0, -2.193], [-7.765, -2.69, -0.294], [-6.212, 0.0, -0.294], [-4.659, 2.69, -0.294], [-6.212, -5.38, -0.294], [-4.659, -2.69, -0.294], [-3.106, 0.0, -0.294], [-9.318, -5.38, -0.294], [0.0, 0.0, -0.294], [-9.318, -1.793, 0.294], [-4.659, -4.483, 0.294], [-3.106, -1.793, 0.294], [-7.765, -4.483, 0.294], [-6.212, -1.793, 0.294], [-4.659, 0.897, 0.294], [-3.106, 3.586, 0.294], [-1.553, 0.897, 0.294], [-9.318, -1.793, 2.193], [-4.659, -4.483, 2.193], [-3.106, -1.793, 2.193], [-7.765, -4.483, 2.193], [-6.212, -1.793, 2.193], [-4.659, 0.897, 2.193], [-3.106, 3.586, 2.193], [-1.553, 0.897, 2.193], [-7.765, -2.69, 2.781], [-6.212, 0.0, 2.781], [-4.659, 2.69, 2.781], [-6.212, -5.38, 2.781], [-4.659, -2.69, 2.781], [-3.106, 0.0, 2.781], [-9.318, -5.38, 2.781], [0.0, 0.0, 2.781], [-7.764, -2.691, 4.677], [-6.212, -0.001, 4.678], [-4.658, 2.69, 4.677], [-6.211, -5.38, 4.676], [-4.659, -2.691, 4.676], [-3.105, 0.001, 4.677], [-9.316, -5.379, 4.677], [0.002, 0.0, 4.677], [-9.316, -1.792, 5.283], [-4.662, -4.485, 5.277], [-3.108, -1.794, 5.27], [-7.763, -4.484, 5.284], [-6.214, -1.796, 5.278], [-4.66, 0.896, 5.273], [-3.103, 3.587, 5.277], [-1.55, 0.898, 5.276], [-1.553, 0.898, 7.166], [-3.105, -1.792, 7.16], [-3.106, 3.588, 7.168], [-9.316, -1.792, 7.174], [-7.762, -4.484, 7.176], [-4.66, -4.486, 7.169], [-4.66, 0.897, 7.168], [-6.214, -1.794, 7.169], [-3.102, -0.001, 7.754], [-4.66, 2.695, 7.757], [-10.868, -2.686, 7.776], [-9.314, -5.377, 7.78], [-6.218, -0.004, 7.766], [-4.66, -2.693, 7.769], [-7.767, -2.693, 7.791], [-6.21, -5.381, 7.8], [-10.881, -2.692, 9.658], [-9.32, -5.38, 9.666], [-3.123, 0.01, 9.646], [-4.668, 2.669, 9.65], [-4.653, -2.688, 9.652], [-7.758, -2.691, 9.678], [-6.186, 0.009, 9.658], [-6.201, -5.382, 9.693], [-1.559, 0.894, 10.245], [-3.113, 3.587, 10.242], [-4.652, 0.896, 10.201], [-6.208, -1.794, 10.25], [-3.106, -1.786, 10.236], [-7.756, -4.489, 10.296], [-9.322, -1.8, 10.291], [-4.651, -4.483, 10.275], [-1.626, 0.95, 12.441], [-3.28, 3.452, 12.422], [-6.134, -1.714, 12.439], [-4.657, 0.876, 12.425], [-3.146, -1.672, 12.427], [-7.801, -4.442, 12.494], [-9.407, -1.991, 12.468], [-4.371, -4.385, 12.448], [-6.014, -5.458, 14.282], [-2.467, 0.477, 15.116], [-5.111, 1.039, 14.993], [-9.522, -4.933, 15.313], [-7.548, -7.356, 15.817], [-7.235, -1.215, 15.871], [-5.276, -3.577, 16.268], [-5.179, 3.55, 16.5], [-4.647, -0.888, 16.828], [-2.563, 4.015, 17.792], [-3.067, 1.254, 17.653], [-7.559, -4.782, 17.804], [-8.743, -1.872, 18.503], [-6.329, 0.632, 18.462], [-4.155, -1.777, 19.333], [-1.024, 0.162, 19.44], [-4.665, 2.77, 19.326], [-7.135, -5.826, 20.404], [-9.769, -4.906, 20.391], [-6.532, -3.129, 20.48], [-7.549, -0.104, 21.19], [-4.084, 0.739, 21.153], [-5.055, 3.679, 22.003], [-9.704, -2.558, 22.165], [-1.478, 1.019, 22.142], [-7.086, -2.175, 23.031], [-7.622, -4.952, 23.116], [-4.4, -2.901, 23.072], [-5.402, 0.008, 23.783], [-2.921, 2.473, 24.054]]}, "structure_relaxed_in_r2scan": {"lattice_angstrom": [[-3.106, 5.38, 0.0], [-7.765, -8.069, 0.0], [-3.577, -3.592, 39.936]], "species": ["Sn", "Sn", "Pd", "Pd", "Sn", "Sn", "Sn", "Sn", "Sn", "Sn", "Pd", "Pd", "Pd", "Al", "Al", "Al", "Al", "Al", "Al", "Al", "Al", "N", "N", "N", "N", "N", "N", "N", "N", "Al", "Al", "Al", "Al", "Al", "Al", "Al", "Al", "N", "N", "N", "N", "N", "N", "N", "N", "Al", "Al", "Al", "Al", "Al", "Al", "Al", "Al", "N", "N", "N", "N", "N", "N", "N", "N", "Al", "Al", "Al", "Al", "Al", "Al", "Al", "Al", "N", "N", "N", "N", "N", "N", "N", "N", "Al", "Al", "Al", "Al", "Al", "Al", "Al", "Al", "N", "N", "N", "N", "N", "N", "N", "N", "Al", "Al", "Al", "Al", "Al", "Al", "Al", "Al", "N", "N", "N", "N", "N", "N", "N", "N", "Al", "Al", "Al", "Al", "Al", "Al", "Al", "Al", "N", "N", "N", "N", "N", "N", "N", "N", "Al", "Al", "Al", "Al", "Al", "Al", "Al", "Al", "N", "N", "N", "N", "N", "N", "N", "N", "Al", "Al", "Al", "Al", "Al", "Al", "Al", "Al", "N", "N", "N", "N", "N", "N", "N", "N", "Sn", "Sn", "Sn", "Pd", "Sn", "Sn", "Sn", "Sn", "Pd", "Pd", "Sn", "Sn", "Sn", "Sn", "Sn", "Sn", "Pd", "Pd", "Sn", "Sn", "Sn", "Sn", "Sn", "Sn", "Pd", "Pd", "Sn", "Sn", "Sn", "Sn", "Sn", "Sn", "Pd", "Pd", "Sn", "Sn", "Sn", "Sn"], "cartesian_positions_angstrom": [[-5.149, -4.477, -15.284], [-4.943, 3.1, -15.28], [-5.461, 0.324, -15.267], [-0.208, -0.157, -14.651], [-2.791, 0.809, -14.469], [-8.216, -2.671, -13.32], [-6.964, -5.845, -13.29], [-4.808, -1.104, -12.958], [-6.314, 1.474, -12.865], [-2.557, 3.417, -12.8], [-2.064, -1.478, -12.613], [-5.849, -3.534, -12.496], [-1.364, 1.121, -12.278], [-6.218, -5.327, -10.365], [-7.731, -2.723, -10.325], [-3.054, -0.038, -10.338], [-4.688, 2.752, -10.305], [-0.056, 0.019, -10.282], [-4.72, -2.729, -10.27], [-6.16, 0.025, -10.234], [-1.562, 2.644, -10.172], [-9.31, -1.786, -9.782], [-4.603, 0.93, -9.722], [-7.778, -4.49, -9.67], [-3.169, -1.817, -9.656], [-6.234, -1.769, -9.667], [-4.643, -4.518, -9.654], [-3.112, 3.6, -9.646], [-1.574, 0.868, -9.542], [-9.318, -1.791, -7.821], [-4.635, 0.908, -7.787], [-7.766, -4.484, -7.762], [-3.126, -1.799, -7.757], [-4.66, -4.494, -7.756], [-6.22, -1.787, -7.759], [-3.111, 3.593, -7.746], [-1.56, 0.885, -7.683], [-6.215, -5.39, -7.186], [-7.774, -2.684, -7.191], [-6.195, 0.01, -7.187], [-4.666, 2.693, -7.174], [-10.851, -2.685, -7.165], [-4.676, -2.7, -7.174], [-9.319, -5.372, -7.158], [-3.12, -0.012, -7.148], [-7.77, -2.687, -5.28], [-6.207, 0.004, -5.277], [-4.663, 2.689, -5.27], [-6.213, -5.386, -5.278], [-4.666, -2.694, -5.271], [-3.115, -0.006, -5.257], [-9.319, -5.375, -5.261], [0.01, 0.001, -5.265], [-9.316, -1.793, -4.678], [-4.66, -4.488, -4.689], [-3.112, -1.8, -4.68], [-7.763, -4.48, -4.686], [-6.216, -1.791, -4.689], [-4.662, 0.899, -4.677], [-3.11, 3.586, -4.681], [-1.553, 0.894, -4.686], [-9.318, -1.793, -2.781], [-4.659, -4.483, -2.781], [-3.106, -1.793, -2.781], [-7.765, -4.483, -2.781], [-6.212, -1.793, -2.781], [-4.659, 0.897, -2.781], [-3.106, 3.586, -2.781], [-1.553, 0.897, -2.781], [-7.765, -2.69, -2.193], [-6.212, 0.0, -2.193], [-4.659, 2.69, -2.193], [-6.212, -5.38, -2.193], [-4.659, -2.69, -2.193], [-3.106, 0.0, -2.193], [-9.318, -5.38, -2.193], [0.0, 0.0, -2.193], [-7.765, -2.69, -0.294], [-6.212, 0.0, -0.294], [-4.659, 2.69, -0.294], [-6.212, -5.38, -0.294], [-4.659, -2.69, -0.294], [-3.106, 0.0, -0.294], [-9.318, -5.38, -0.294], [0.0, 0.0, -0.294], [-9.318, -1.793, 0.294], [-4.659, -4.483, 0.294], [-3.106, -1.793, 0.294], [-7.765, -4.483, 0.294], [-6.212, -1.793, 0.294], [-4.659, 0.897, 0.294], [-3.106, 3.586, 0.294], [-1.553, 0.897, 0.294], [-9.318, -1.793, 2.193], [-4.659, -4.483, 2.193], [-3.106, -1.793, 2.193], [-7.765, -4.483, 2.193], [-6.212, -1.793, 2.193], [-4.659, 0.897, 2.193], [-3.106, 3.586, 2.193], [-1.553, 0.897, 2.193], [-7.765, -2.69, 2.781], [-6.212, 0.0, 2.781], [-4.659, 2.69, 2.781], [-6.212, -5.38, 2.781], [-4.659, -2.69, 2.781], [-3.106, 0.0, 2.781], [-9.318, -5.38, 2.781], [0.0, 0.0, 2.781], [-7.762, -2.693, 4.684], [-6.21, -0.005, 4.684], [-4.655, 2.686, 4.682], [-6.209, -5.383, 4.683], [-4.659, -2.695, 4.682], [-3.103, -0.002, 4.683], [-9.312, -5.38, 4.683], [0.005, -0.001, 4.684], [-9.313, -1.795, 5.28], [-4.66, -4.489, 5.271], [-3.106, -1.798, 5.259], [-7.759, -4.486, 5.28], [-6.213, -1.8, 5.272], [-4.658, 0.892, 5.263], [-3.1, 3.585, 5.269], [-1.547, 0.897, 5.268], [-1.543, 0.896, 7.171], [-3.101, -1.799, 7.157], [-3.098, 3.584, 7.172], [-9.309, -1.796, 7.185], [-7.755, -4.488, 7.186], [-4.657, -4.496, 7.174], [-4.655, 0.888, 7.167], [-6.211, -1.803, 7.176], [-3.093, -0.007, 7.726], [-4.654, 2.687, 7.73], [-10.86, -2.691, 7.763], [-9.307, -5.379, 7.77], [-6.211, -0.012, 7.745], [-4.653, -2.701, 7.747], [-7.762, -2.698, 7.788], [-6.206, -5.386, 7.796], [-10.875, -2.697, 9.664], [-9.311, -5.379, 9.676], [-3.111, 0.002, 9.629], [-4.659, 2.663, 9.634], [-4.65, -2.703, 9.645], [-7.754, -2.702, 9.699], [-6.182, -0.01, 9.654], [-6.198, -5.388, 9.715], [-1.558, 0.889, 10.209], [-3.118, 3.578, 10.214], [-4.643, 0.885, 10.152], [-6.195, -1.806, 10.228], [-3.099, -1.795, 10.188], [-7.751, -4.496, 10.301], [-9.32, -1.808, 10.286], [-4.63, -4.494, 10.246], [-1.649, 0.972, 12.43], [-3.324, 3.405, 12.42], [-6.097, -1.71, 12.45], [-4.592, 0.791, 12.362], [-3.144, -1.677, 12.378], [-7.793, -4.427, 12.566], [-9.46, -2.027, 12.493], [-4.321, -4.4, 12.447], [-5.915, -5.5, 14.247], [-2.528, 0.501, 15.085], [-5.165, 1.037, 14.924], [-9.683, -4.911, 15.265], [-7.65, -7.284, 15.828], [-7.3, -1.259, 15.938], [-5.328, -3.585, 16.307], [-5.259, 3.55, 16.431], [-4.732, -0.877, 16.808], [-2.662, 4.067, 17.74], [-3.171, 1.28, 17.599], [-7.692, -4.822, 17.663], [-8.806, -1.915, 18.486], [-6.392, 0.682, 18.386], [-4.203, -1.685, 19.327], [-1.15, 0.191, 19.382], [-4.755, 2.802, 19.249], [-7.204, -5.808, 20.288], [-9.819, -4.842, 20.318], [-6.572, -3.125, 20.335], [-7.6, -0.064, 21.022], [-4.135, 0.788, 21.11], [-5.04, 3.733, 21.991], [-9.702, -2.504, 22.05], [-1.513, 1.071, 22.07], [-7.05, -2.059, 22.858], [-7.594, -4.907, 23.004], [-4.412, -2.888, 22.834], [-5.35, 0.053, 23.736], [-2.889, 2.573, 23.991]]}}], "notes_on_the_results": {"notes": ["the search could add or remove atoms at the chemical potentials given, as if from a reservoir, and the interface energy includes what that gained; had the two crystals been their only source, with pure elements left over, the same cells would give 1.91 J/m², or less if those elements reacted in turn"]}, "run_times": ["structure search with the learned potential PET-MAD (195 atoms): 1,135 s on 16 vCPUs (AMD EPYC).", "r²SCAN relaxation in our DFT code (195 atoms): 278 s on 16 vCPUs (Intel Xeon).", "r²SCAN single point in our DFT code (195 atoms): 1,480 s on 16 vCPUs (Intel Xeon)."]}